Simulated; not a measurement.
{"formula": "Li2Y2PaSe6", "space_group": "C2/m", "property": "band gap", "method": {"name": "HSE06, without phonons or spin–orbit coupling", "program": "dft", "known_error": "We have no test on such magnets, and in our tests on four magnetic dioxides of actinides HSE06 missed the measured gap by 0.3 eV on average."}, "notes": ["The least direct gap is taken within one spin.", "Spin–orbit coupling, which is left out, splits a partly filled f shell, and may change this gap markedly.", "Coordinates of k are in the reciprocal axes of the conventional cell.", "The remaining notes are on the crystal's structure and ground state.", "Few compounds of Pa have been made, so a missing competing phase is likelier than usual.", "A partly filled 5f shell has several states in r²SCAN, and a calculation can end in one that is up to 0.1 eV per atom above the lowest, with another gap and another ranking of the magnetic orders.", "r²SCAN puts the filled 5f levels of protactinium too high and the empty ones too low, so the real gap may be much wider than r²SCAN's.", "r²SCAN+rVV10 can choose the wrong magnetic order, or give one to a crystal that really has none."], "caution": "The crystal's structure or ground state is in some doubt; see the notes after the results.", "values": {"band_gap_eV": 1.79, "gap_type": "indirect, but nearly direct", "valence_top_at": "zone-boundary point k = (0, 1, 0)", "conduction_bottom_at": "zone-boundary point k = (0.5, 0.5, −0.5)", "least_direct_gap_eV": 1.8, "least_direct_gap_at": "zone-boundary point k = (0, 1, 0)", "band_gap_with_spin_orbit_eV": null}, "structure": {"cell": {"a": 7.098, "b": 12.267, "c": 6.821, "beta": 110.24}, "sites": [["Li", "4g", 0, 0.1692, 0], ["Y", "4h", 0, 0.3348, 0.5], ["Pa", "2c", 0, 0, 0.5], ["Se", "4i", 0.2459, 0, 0.2482], ["Se", "8j", 0.2475, 0.1684, 0.7511]], "relaxed_in": "r²SCAN+rVV10", "starting_structure": "a calculated one from the Alexandria database"}, "ground_state": {"method": "r²SCAN+rVV10", "program": "dft", "energy_above_hull_meV_per_atom": 31, "band_gap_eV": 0.51, "band_gap_with_spin_orbit_eV": 0.36, "magnetic_order": "ferromagnetic", "kind_of_order_is_decided_in_this_method": false}, "notes_on_the_results": {"notes": ["Both edges belong to the majority spin.", "HSE06 with spin–orbit coupling isn't set up here for magnets. The change that the coupling makes in r²SCAN+rVV10 would leave a gap of 1.65 eV, but what it does to this partly filled shell there needn't hold in HSE06.", "The remaining notes are on the crystal's structure and ground state.", "The ground state's moments on protactinium are the spins alone, without the orbital moments that spin–orbit coupling brings. The real moments on protactinium, and their order, may be quite different, or they may vanish.", "The magnetic order is undecided, since the lowest states are too close to rank with confidence.", "The gap depends on the order: in r²SCAN+rVV10 and on the same k-points, another state, with opposed spins and no net moment, has a gap that is 0.05 eV wider."]}, "run_times": {"this_property": ["HSE06 single point with band energies, 2 runs (11 atoms, 3×3×3 k-mesh, bands at 5 k-points, spin-polarised): 2.1 to 4.8 min each on 16 vCPUs (Intel Xeon).", "PBEsol+U single point, 2 runs (11 atoms, 12 k-points, spin-polarised): 12 s to 2.3 min each on 4 vCPUs (Intel Xeon).", "PBEsol+U search for the lowest filling of the orbitals (11 atoms, 12 k-points, spin-polarised, light settings): 15 s on 4 vCPUs (Intel Xeon).", "Together these used 2.0 vCPU-hours."]}}